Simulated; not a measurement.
{"formula": "Ge", "space_group": "Fd-3m", "property": "sound speeds, the Debye temperature, and rough estimates of the thermal conductivity", "method": {"name": "Christoffel's equation for sound, starting from the crystal as relaxed in RPBE", "program": "dft", "run_in": "RPBE", "by_quantity": ["Debye temperature, longitudinal speed of sound, transverse speed of sound: RPBE, from the elastic constants"], "in_general": "The elastic constants, from strained cells in the ground state's own method, give the speeds and the Debye temperature. Cahill's model gives the conductivity of a glass, and Slack's formula a rough one for the crystal, with no scattering calculated and the anharmonicity guessed from Poisson's ratio. In our test on 51 measured crystals, with r²SCAN's elastic constants, Slack's was typically off by a factor of 2.6, either way. The ground state's own program gives the stresses. Our own scripts fit the elastic constants to them, and apply the published formulas."}, "structure": {"origin_choice": 2, "cell": {"a": 5.816}, "sites": [["Ge", "8a", 0.125, 0.125, 0.125]], "relaxed_in": "RPBE", "starting_structure": "a measured one from the Crystallography Open Database"}, "values": {"longitudinal_sound_speed_of_a_polycrystal_in_km/s": 4.8, "shear_sound_speed_of_a_polycrystal_in_km/s": 2.99, "Debye_mean_of_the_sound_speeds_in_km/s": 3.28, "highest_sound_speed_in_any_direction_in_km/s": 5.06, "lowest_sound_speed_in_any_direction_in_km/s": 2.59, "acoustic_impedance_of_a_polycrystal_in_MRayl": 23.5, "Debye_temperature_from_the_elastic_constants_in_K": 336, "least_lattice_thermal_conductivity_at_300_K_by_Cahill's_model_in_W/(m_K)": 0.66, "lattice_thermal_conductivity_at_300_K_by_Slack's_formula_in_W/(m_K)": null}, "notes_on_the_results": {"notes": ["Sound, from the elastic constants by the DFT code's RPBE: in a polycrystal 4.80 km/s lengthwise and 2.99 in shear, from a bulk modulus of 54.2 GPa, a shear modulus of 44.0 GPa and a density of 4.90 g/cm³. Its acoustic impedance is 23.5 MRayl.", "The three waves' speeds in km/s are 4.47, 3.30 and 3.30 along a. Over all directions they range from 2.59 to 5.06.", "Debye temperature: 336 K, from a mean speed of 3.28 km/s, which is over the single crystal's directions and weights the slowest waves most.", "Cahill's model gives 0.66 W/(m K) at 300 K for the conductivity that its lattice would have as a glass, which is roughly the least that it could have.", "In RPBE it is a metal, whose electrons carry and scatter heat, so Slack's estimate is left out."]}, "run_times": {"this_calculation": ["RPBE relaxation in a fixed cell for the elastic constants, 2 runs (2 atoms, 20×20×20 k-mesh, 3 steps): 9 to 28 s each on 16 vCPUs (Intel Xeon)."]}}